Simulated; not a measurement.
{"material": "amorphous B₇₅N₁₆C₉ at 2.434 g/cm³", "family": "covalent amorphous films", "design": {"base": "B", "second": "N", "second_percent": 16, "third": "C", "third_percent": 9, "fourth": null, "fourth_percent": 0, "packing": 85}, "nominal_atomic_percent": {"B": 75.0, "C": 9.0, "N": 16.0}, "method": "One cell of this glass, which learned potentials quenched from the melt and DFT then relaxed. One cell's values scatter about the glass's. Springs hindered gas molecules from forming while it was hot, and where there is Si they also hinder any O from bonding to C or H. The density is an input. So fast a quench leaves far more dangling bonds than a real film has, and the composition may really crystallise or unmix. VASP then calculated the cells in r²SCAN+rVV10 at one k-point, without spin. A cell counts as relaxed if no force is over 0.15 eV/Å. A learned potential proposes how the ions follow a strain or a field, and directions in which it slides are pinned. That can leave one cell's modulus a fifth too high. The moduli are Voigt's averages, an upper bound. Neighbours are counted within 0.4 Å of the sum of their covalent radii but not across four-membered rings, and their means are over the atoms other than hydrogen. The mean bond length averages each kind of bond's median, and leaves out bonds to hydrogen. The formation energy is from the elements' crystals and molecules, whose runs had their own cutoff and k-meshes, with no correction. The electrons' responses are plain r²SCAN's. The spectrum is of independent electrons on a finer mesh, with the empty bands raised by HSE06's shift. The index is at 633 nm, from ε∞ in a finite field, with that spectrum's dispersion. A defect's absorption can pull a cell's index below √ε∞.", "check_against_measurements": {"summary": "Against measurements on deposited films, at their measured densities, this method's mean error, and its root-mean-square error in a change, were: Young's modulus 15% high and 31% (9 cases, and 4 with no value); index 31% high and 76% (10 cases, and 7 with no value); dielectric constant κ 4% low and 23% (13 cases, and 1 with no value). Over amorphous materials of all sorts, they were 1% high and 2% for 50 bond lengths, and 1% high and 13% for 53 coordination numbers. The index did no better than predicting no change. No formation energy or thermal conductivity was compared.", "properties": {"Young's modulus": {"bar": "missed, with an error in a change of 31%, against a bar of 22% and 143% for predicting no change", "least_change_taken_as_resolved": "37%"}, "dielectric constant κ": {"bar": "missed, with an error in a change of 23%, against a bar of 15% and 40% for predicting no change", "least_change_taken_as_resolved": "27%"}, "mean bond length": {"bar": "missed, with an error in a change of 2.7% among films, against a bar of 2% and 22% for predicting no change", "least_change_taken_as_resolved": "4%"}, "mean coordination number": {"bar": "missed, with an error in a change of 13% (15% among films), against a bar of 10% and 69% for predicting no change", "least_change_taken_as_resolved": "17%"}}, "failed": {"refractive index": "an error in a change of 76%, against a bar of 3.5% and 18% for predicting no change"}}, "atoms_in_the_cell": {"B": 74, "C": 9, "N": 16}, "density_g_per_cm3": 2.434, "youngs_modulus_gpa": 332.834, "mean_coordination": 4.566, "mean_bond_length_angstrom": 1.7, "formation_energy_ev_per_atom": -0.097, "pressure_gpa": -2.846, "bulk_modulus_gpa": 193.07, "shear_modulus_gpa": 137.23, "failures": [], "structure_from_the_learned_potential": {"cubic_cell_side_angstrom": 9.175, "positions_angstrom": {"B": [[4.339, 5.633, 5.738], [0.151, 3.025, 0.044], [0.474, 5.787, 7.76], [3.945, 7.53, 3.964], [6.556, 6.37, 7.206], [8.815, 3.026, 6.01], [5.627, 7.175, 2.43], [8.317, 7.548, 3.285], [0.146, 4.631, 6.543], [6.857, 6.603, 3.577], [0.496, 6.586, 2.55], [0.097, 4.726, 9.15], [3.111, 0.295, 1.977], [1.86, 1.038, 8.2], [6.796, 6.206, 5.172], [8.083, 5.986, 2.515], [0.693, 1.578, 4.768], [7.45, 8.584, 0.604], [1.49, 5.985, 0.154], [5.779, 0.119, 0.104], [6.438, 3.184, 0.404], [4.349, 0.822, 4.318], [8.909, 8.826, 8.428], [7.905, 9.02, 2.353], [7.381, 0.675, 8.481], [8.015, 5.889, 8.667], [8.224, 6.873, 4.923], [7.858, 3.777, 8.538], [4.551, 3.193, 4.97], [6.775, 0.053, 6.114], [6.557, 1.072, 2.904], [8.533, 3.176, 3.074], [6.6, 4.005, 6.074], [8.607, 7.35, 0.251], [6.575, 8.413, 3.334], [8.559, 8.811, 6.604], [0.0, 4.81, 3.068], [5.96, 1.032, 7.29], [1.296, 5.515, 3.891], [6.178, 8.922, 1.752], [3.939, 2.596, 2.499], [0.15, 0.787, 2.181], [4.973, 0.311, 5.997], [0.664, 3.779, 1.608], [7.424, 7.568, 6.317], [4.227, 8.015, 6.395], [1.639, 3.926, 2.938], [2.254, 3.14, 5.777], [2.015, 8.978, 3.683], [3.615, 2.038, 0.139], [8.758, 7.23, 7.589], [3.664, 3.896, 7.48], [6.98, 2.034, 4.579], [1.109, 2.496, 7.919], [1.629, 8.406, 0.826], [2.482, 4.395, 4.457], [2.22, 2.614, 4.15], [4.071, 8.74, 8.787], [7.079, 2.636, 2.065], [6.993, 6.829, 0.664], [4.175, 1.498, 6.999], [6.117, 0.445, 4.529], [0.074, 5.463, 5.057], [6.332, 4.801, 0.226], [6.107, 1.775, 8.768], [6.577, 5.748, 2.04], [3.5, 6.95, 1.379], [3.587, 6.296, 8.066], [5.921, 4.107, 1.786], [4.181, 5.095, 3.154], [7.775, 2.186, 0.247], [0.602, 7.127, 4.324], [3.588, 4.442, 0.716], [8.852, 2.275, 1.606]], "C": [[3.118, 5.872, 0.33], [0.525, 0.163, 5.532], [6.334, 6.083, 8.643], [4.276, 4.028, 2.077], [8.559, 2.403, 4.542], [0.802, 7.065, 1.058], [7.842, 3.709, 6.932], [4.087, 6.615, 2.769], [1.514, 0.213, 2.345]], "N": [[3.528, 8.963, 3.638], [1.214, 8.42, 4.814], [3.842, 2.215, 3.982], [1.061, 3.257, 6.664], [6.029, 5.407, 6.119], [4.047, 4.634, 4.587], [6.052, 3.071, 5.123], [1.124, 0.005, 8.828], [3.245, 8.363, 0.937], [3.612, 1.629, 1.525], [3.896, 7.672, 7.728], [3.526, 3.421, 8.856], [3.71, 2.846, 6.383], [4.126, 7.075, 5.31], [3.714, 5.259, 7.067], [3.419, 0.968, 8.246]]}}, "structure_relaxed_by_dft": {"cubic_cell_side_angstrom": 9.175, "positions_angstrom": {"B": [[4.243, 5.628, 5.731], [0.145, 3.027, 0.007], [0.464, 5.767, 7.744], [3.909, 7.523, 3.945], [6.473, 6.364, 7.216], [8.802, 3.083, 5.985], [5.635, 7.142, 2.461], [8.31, 7.548, 3.3], [0.131, 4.68, 6.517], [6.834, 6.6, 3.612], [0.493, 6.627, 2.573], [0.159, 4.746, 0.012], [3.085, 0.306, 1.959], [1.877, 1.026, 8.193], [6.689, 6.268, 5.238], [8.1, 5.964, 2.593], [0.742, 1.622, 4.803], [7.527, 8.62, 0.617], [1.496, 5.926, 0.254], [5.82, 0.127, 0.04], [6.476, 3.195, 0.382], [4.326, 0.823, 4.273], [8.92, 8.828, 8.453], [7.894, 9.04, 2.4], [7.408, 0.665, 8.423], [8.055, 5.938, 8.717], [8.182, 6.806, 4.881], [7.9, 3.768, 8.508], [4.546, 3.192, 4.957], [6.723, 9.137, 6.12], [6.624, 1.09, 2.946], [8.563, 3.211, 3.096], [6.575, 4.029, 6.076], [8.633, 7.366, 0.31], [6.527, 8.434, 3.322], [8.562, 8.79, 6.639], [0.008, 4.819, 3.174], [5.948, 0.895, 7.372], [1.342, 5.508, 3.899], [6.223, 8.952, 1.686], [3.975, 2.593, 2.478], [0.109, 0.794, 2.156], [4.975, 0.303, 5.993], [0.788, 3.851, 1.449], [7.452, 7.505, 6.346], [4.187, 8.004, 6.374], [1.588, 3.894, 2.903], [2.227, 3.083, 5.749], [1.996, 9.003, 3.681], [3.619, 2.038, 0.127], [8.796, 7.223, 7.627], [3.616, 3.879, 7.473], [6.985, 2.018, 4.629], [1.077, 2.474, 7.893], [1.683, 8.406, 0.799], [2.479, 4.373, 4.425], [2.192, 2.602, 4.107], [4.076, 8.741, 8.773], [7.084, 2.646, 2.026], [6.981, 6.87, 0.724], [4.125, 1.473, 6.963], [6.125, 0.426, 4.54], [0.079, 5.48, 5.029], [6.403, 4.811, 0.269], [6.186, 1.818, 8.708], [6.599, 5.74, 2.058], [3.495, 6.946, 1.374], [3.513, 6.288, 8.059], [5.954, 4.069, 1.782], [4.177, 5.097, 3.145], [7.82, 2.174, 0.258], [0.616, 7.122, 4.334], [3.618, 4.433, 0.709], [8.874, 2.314, 1.598]], "C": [[3.111, 5.855, 0.351], [0.533, 0.184, 5.546], [6.387, 6.089, 8.676], [4.323, 4.027, 2.067], [8.557, 2.414, 4.558], [0.826, 7.096, 1.086], [7.841, 3.772, 6.919], [4.104, 6.609, 2.752], [1.494, 0.256, 2.366]], "N": [[3.518, 8.954, 3.621], [1.201, 8.446, 4.82], [3.85, 2.213, 3.955], [1.046, 3.214, 6.624], [5.939, 5.407, 6.145], [4.024, 4.622, 4.576], [6.047, 3.069, 5.149], [1.153, 0.011, 8.827], [3.259, 8.361, 0.928], [3.613, 1.631, 1.507], [3.884, 7.654, 7.724], [3.521, 3.414, 8.845], [3.676, 2.827, 6.371], [4.022, 7.061, 5.297], [3.621, 5.242, 7.058], [3.421, 0.964, 8.241]]}}, "run_times": ["melt and quenches on learned NEPs in LAMMPS, and an anneal on PET-MAD-S 1.6, 6 runs (99 to 101 atoms): 5,002 to 5,908 s each on 4 vCPUs (AMD EPYC).", "r²SCAN+rVV10 relaxation in VASP, 6 runs (99 to 101 atoms): 378 to 1,131 s each on 16 vCPUs (AMD EPYC, Intel Xeon).", "r²SCAN response to a field in VASP, 4 runs (99 to 101 atoms): 608 to 1,146 s each on 16 vCPUs (AMD EPYC).", "r²SCAN+rVV10 force constants in VASP, 4 runs (99 to 101 atoms): 319 to 870 s each on 16 vCPUs (AMD EPYC, Intel Xeon).", "r²SCAN+rVV10 elastic constants in VASP, 5 runs (99 to 101 atoms): 603 to 1,013 s each on 16 vCPUs (AMD EPYC).", "HSE06 levels in VASP, 4 runs (99 to 101 atoms): 46 to 69 s each on 16 vCPUs (AMD EPYC).", "r²SCAN optical spectrum in VASP, 4 runs (99 to 101 atoms): 143 to 463 s each on 16 vCPUs (AMD EPYC, Intel Xeon).", "a step, with no result: 3,221 s on 16 vCPUs (Intel Xeon).", "r²SCAN+rVV10 elastic constants in VASP, with no result: 415 s on 16 vCPUs (AMD EPYC)."]}